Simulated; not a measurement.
{"material": "amorphous Ge₂₆In₈Te₃₅Se₃₁", "family": "infrared chalcogenide glasses", "design": {"base": "Te", "second": "Se", "second_percent": 31, "third": "Ge", "third_percent": 26, "fourth": "In", "fourth_percent": 8}, "nominal_atomic_percent": {"Ge": 26.0, "In": 8.0, "Se": 31.0, "Te": 35.0}, "method": "One cell of this glass, which learned potentials quenched from the melt and DFT then relaxed. One cell's values scatter about the glass's. The melts were cooled under a load, which was chosen to bring six trial glasses near their measured densities. So fast a quench leaves more disorder than a real glass has, and the composition may really crystallise or unmix. VASP then calculated the cells in r²SCAN+rVV10 at one k-point, without spin. A cell counts as relaxed if no force is over 0.15 eV/Å. A learned potential proposes how the ions follow a strain or a field, and directions in which it slides are pinned. That can leave one cell's modulus a fifth too high. The moduli are Voigt's averages, an upper bound. Neighbours are counted within 0.4 Å of the sum of their covalent radii but not across four-membered rings, and their means are over the atoms. The mean bond length averages each kind of bond's median. The formation energy is from the elements' crystals and molecules, whose runs had their own cutoff and k-meshes, with no correction. The electrons' responses are plain r²SCAN's. The spectrum is of independent electrons on a finer mesh, with the empty bands raised by HSE06's shift. Tauc's line is fitted where α is 100,000 to 400,000 per cm. The index is at 1550 nm, from that spectrum alone. The index leaves out the defects' absorption, below the Tauc gap or under 0.25 eV in r²SCAN. A nearly gapless cell's index can be a fifth from the others'.", "check_against_measurements": {"summary": "Against measurements on chalcogenide films and glasses, this method's mean error, and its root-mean-square error in a change, were: density 3% low and 4% (32 cases, and 1 with no value); Young's modulus 14% low and 20% (32 cases); index 7% high and 11% (18 cases); dielectric constant κ 4% high and 24% (8 cases, and 2 with no value); Tauc gap 22% low and 29% (27 cases). Over amorphous materials of all sorts, they were 1% high and 2% for 50 bond lengths, and 1% high and 13% for 53 coordination numbers. Between like materials the Tauc gap did no better than predicting no change. There were too few cases to judge dielectric constant κ. No formation energy or thermal conductivity was compared.", "properties": {"density": {"bar": "met", "least_change_taken_as_resolved": "10%"}, "Young's modulus": {"bar": "missed, with an error in a change of 20%, against a bar of 13% and 44% for predicting no change", "least_change_taken_as_resolved": "22%"}, "refractive index": {"bar": "missed, with an error in a change of 11%, against a bar of 3.5% and 22% for predicting no change", "least_change_taken_as_resolved": "13%"}, "mean bond length": {"bar": "missed, with an error in a change of 2.7% among films, against a bar of 2% and 22% for predicting no change", "least_change_taken_as_resolved": "4%"}, "mean coordination number": {"bar": "missed, with an error in a change of 13% (15% among films), against a bar of 10% and 69% for predicting no change", "least_change_taken_as_resolved": "17%"}}, "failed": {"Tauc gap, between like materials": "an error in a change of 29%, against a bar of 9% and 24% for predicting no change"}}, "atoms_in_the_cell": {"Ge": 26, "In": 8, "Se": 31, "Te": 35}, "density_g_per_cm3": 5.141, "youngs_modulus_gpa": 22.92, "mean_coordination": 2.84, "mean_bond_length_angstrom": 2.592, "formation_energy_ev_per_atom": -0.139, "bulk_modulus_gpa": 17.263, "shear_modulus_gpa": 8.962, "failures": [], "structure_from_the_learned_potential": {"cubic_cell_side_angstrom": 14.616, "positions_angstrom": {"Ge": [[13.916, 13.184, 4.033], [6.693, 5.722, 9.682], [14.314, 2.954, 13.304], [9.538, 0.797, 12.721], [13.64, 2.946, 10.171], [6.008, 0.607, 13.617], [2.503, 1.486, 0.336], [5.065, 7.464, 14.194], [13.585, 11.352, 0.609], [5.85, 1.899, 10.123], [1.23, 7.746, 5.529], [10.348, 12.998, 8.074], [13.978, 3.466, 1.158], [2.043, 10.753, 2.695], [8.838, 9.931, 6.777], [0.364, 14.479, 5.965], [0.696, 2.733, 8.334], [3.398, 0.349, 7.859], [7.471, 2.438, 4.397], [11.209, 8.663, 0.684], [10.549, 1.048, 2.017], [4.572, 8.941, 5.82], [10.46, 1.069, 10.41], [12.35, 9.589, 11.953], [7.892, 8.755, 1.495], [7.147, 13.078, 14.004]], "In": [[5.813, 13.772, 2.692], [8.71, 7.208, 12.822], [1.838, 5.85, 14.283], [6.048, 12.35, 6.835], [7.714, 5.843, 6.052], [10.159, 4.839, 1.116], [10.418, 6.937, 8.918], [2.2, 11.549, 6.996]], "Se": [[5.36, 4.159, 10.866], [11.257, 1.15, 14.255], [2.717, 0.139, 5.582], [3.915, 5.956, 1.09], [0.381, 11.055, 4.421], [4.237, 11.338, 5.207], [8.898, 4.893, 9.545], [5.7, 6.196, 7.602], [9.66, 7.696, 6.437], [12.101, 10.296, 2.162], [5.153, 1.871, 7.744], [10.505, 7.124, 2.348], [2.106, 3.243, 13.299], [14.312, 5.783, 1.161], [14.608, 12.817, 7.589], [9.33, 9.604, 14.167], [6.952, 10.139, 8.154], [11.952, 3.273, 2.449], [8.0, 12.955, 1.549], [7.622, 2.214, 12.896], [11.598, 13.609, 9.993], [11.478, 2.863, 9.233], [8.275, 10.927, 4.679], [13.847, 1.166, 11.776], [12.804, 7.971, 13.673], [14.14, 2.066, 6.353], [4.024, 12.788, 8.656], [1.753, 0.917, 9.437], [8.916, 13.13, 12.449], [10.917, 10.766, 7.594], [7.261, 6.603, 0.451]], "Te": [[14.026, 9.492, 9.947], [7.282, 14.445, 4.98], [13.719, 4.985, 11.768], [4.199, 0.324, 11.79], [9.269, 3.532, 5.885], [1.189, 2.137, 2.496], [8.291, 2.672, 1.846], [3.154, 13.111, 2.311], [2.109, 13.939, 13.584], [13.066, 6.17, 8.437], [11.348, 12.735, 4.302], [5.075, 3.479, 4.558], [7.834, 13.206, 8.979], [12.669, 5.568, 5.766], [1.143, 9.946, 0.398], [2.936, 8.377, 3.611], [5.023, 1.762, 1.15], [11.025, 0.058, 6.203], [10.149, 4.845, 12.998], [10.029, 9.015, 10.809], [1.338, 11.038, 11.09], [13.376, 8.014, 4.761], [3.345, 9.082, 11.527], [5.414, 9.956, 1.018], [5.524, 11.219, 13.181], [2.382, 4.718, 8.081], [12.421, 11.98, 13.016], [8.333, 1.352, 8.834], [6.812, 8.753, 4.216], [1.676, 6.85, 11.663], [6.583, 7.877, 11.086], [2.073, 5.247, 5.428], [14.116, 13.757, 1.488], [2.068, 8.807, 7.771], [6.326, 5.743, 3.576]]}}, "structure_relaxed_by_dft": {"cubic_cell_side_angstrom": 14.644, "positions_angstrom": {"Ge": [[13.979, 13.31, 3.988], [6.682, 5.596, 9.859], [14.087, 3.209, 13.271], [9.586, 0.901, 12.767], [13.562, 3.052, 10.059], [6.039, 0.7, 13.616], [2.367, 1.589, 0.008], [5.289, 7.572, 14.375], [13.741, 11.355, 0.6], [5.874, 1.673, 10.12], [1.213, 7.832, 5.392], [10.403, 12.974, 8.116], [13.961, 3.681, 1.146], [2.295, 11.032, 2.613], [8.871, 9.851, 6.902], [0.223, 14.562, 5.987], [0.655, 2.801, 8.277], [3.264, 0.221, 7.92], [7.362, 2.29, 4.415], [11.39, 8.658, 0.657], [9.922, 0.705, 2.02], [4.578, 8.944, 5.907], [10.544, 1.134, 10.431], [12.326, 9.656, 11.94], [8.338, 8.808, 1.807], [7.262, 13.279, 14.075]], "In": [[6.089, 12.82, 2.971], [8.815, 7.231, 13.012], [1.897, 5.948, 14.079], [5.977, 12.353, 7.088], [7.55, 5.806, 6.06], [10.287, 4.684, 1.257], [10.407, 6.899, 9.016], [2.047, 11.689, 6.684]], "Se": [[5.316, 3.913, 10.858], [11.132, 1.097, 14.503], [2.613, 14.628, 5.611], [4.148, 5.659, 0.596], [0.517, 11.195, 4.326], [4.458, 11.37, 5.204], [8.912, 4.837, 9.704], [5.686, 6.263, 7.824], [9.631, 7.597, 6.546], [12.271, 10.285, 2.168], [5.14, 1.592, 7.767], [10.681, 7.099, 2.333], [1.883, 3.339, 13.04], [14.526, 5.957, 1.149], [14.49, 12.897, 7.59], [9.495, 9.626, 14.227], [6.983, 10.05, 8.281], [12.134, 3.336, 2.592], [8.407, 13.213, 1.504], [7.68, 2.333, 12.96], [11.627, 13.638, 10.047], [11.468, 2.81, 8.992], [8.41, 10.732, 4.74], [13.536, 1.366, 11.798], [12.966, 8.045, 13.619], [14.176, 2.175, 6.232], [3.794, 12.651, 8.688], [1.636, 0.979, 9.454], [8.941, 13.275, 12.414], [10.98, 10.742, 7.633], [7.432, 6.743, 0.73]], "Te": [[13.964, 9.696, 9.888], [7.315, 14.341, 5.053], [13.642, 5.169, 11.547], [4.258, 0.136, 11.761], [9.149, 3.493, 5.888], [1.188, 2.221, 2.257], [8.064, 2.746, 1.868], [3.494, 13.438, 2.123], [1.894, 14.031, 13.401], [13.104, 6.395, 8.416], [11.41, 12.858, 4.262], [4.973, 3.302, 4.663], [7.876, 13.128, 9.075], [12.721, 5.508, 5.809], [1.312, 9.998, 0.391], [3.05, 8.552, 3.559], [4.77, 1.692, 1.02], [11.039, 0.048, 6.251], [10.236, 4.825, 13.156], [9.961, 9.003, 10.858], [1.185, 11.233, 11.144], [13.358, 7.857, 4.583], [3.311, 9.39, 11.344], [5.842, 10.204, 1.561], [5.627, 11.331, 13.641], [2.478, 4.669, 7.985], [12.409, 12.001, 13.121], [8.38, 1.248, 8.816], [6.897, 8.623, 4.343], [1.746, 7.107, 11.523], [6.342, 7.543, 11.587], [2.117, 5.356, 5.386], [14.309, 13.781, 1.438], [1.93, 8.98, 7.632], [6.061, 5.578, 3.607]]}}, "run_times": ["melt and quench on a learned NEP in LAMMPS, and an anneal on PET-MAD-S 1.6, 6 runs (100 atoms): 1,292 to 1,519 s each on 4 vCPUs (AMD EPYC).", "r²SCAN+rVV10 relaxation in VASP, 6 runs (100 atoms): 858 to 1,656 s each on 16 vCPUs (AMD EPYC, Intel Xeon).", "r²SCAN response to a field in VASP, 4 runs (100 atoms): 1,542 to 2,868 s each on 16 vCPUs (AMD EPYC, Intel Xeon).", "r²SCAN+rVV10 force constants in VASP, 4 runs (100 atoms): 550 to 994 s each on 16 vCPUs (AMD EPYC).", "r²SCAN+rVV10 elastic constants in VASP, 6 runs (100 atoms): 864 to 1,464 s each on 16 vCPUs (AMD EPYC, Intel Xeon).", "HSE06 levels in VASP, 4 runs (100 atoms): 212 to 399 s each on 16 vCPUs (AMD EPYC).", "r²SCAN optical spectrum in VASP, 4 runs (100 atoms): 429 to 762 s each on 16 vCPUs (AMD EPYC, Intel Xeon)."]}